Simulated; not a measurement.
{"material": "ZrAg on AlGaN₂(0001)", "family": "contacts to nitride semiconductors", "design": {"semiconductor": "AlGaN2", "face": "(0001)", "contact": "ZrAg"}, "name": "ZrAg on AlGaN₂(0001)", "semiconductor": "AlGaN2", "semiconductor_face": "(0001)", "contact": "ZrAg", "contact_structure": "relaxed from COD 1509569", "contact_space_group": "P4/nmm", "spin": "none, so any magnetic order is left out", "terminating_element": null, "segregated_element": null, "method": "Periodic cells of alternating semiconductor and contact, each with two interfaces and its own orientation of the contact, which takes the strain. The learned potential PET-MAD chose each cell's endings and arrangement. Our DFT code then relaxed all but the semiconductor's middle in r²SCAN (PAW, 480 eV). A barrier joins r²SCAN's Fermi level to the bulk's HSE06 band edges through the electrostatic potential in that middle, with spin–orbit coupling in the valence edge. It is the named face's, and the interface energy is the mean of that face's and the opposite one's. The interface energy is against the bulk semiconductor and the strained contact, whose strain energy is the learned potential's, at the chemical potentials given, which are in the middle of any range that is left free, and against the pure element for any added atoms. That with no reservoir has each cell at the potentials that favour it least, of those that the two crystals allow with the difference between the two mixed elements held as given. A relaxation has settled once its forces are under 0.12 eV/Å and the next step promises under 0.03 eV, or once they are under 0.35 eV/Å and two steps have gained under 0.03 eV.", "check_against_measurements": {"summary": "This method failed its comparison with measurements on such contacts. Against published electron barriers of 13 contacts on GaN and AlN, it was 1.16 eV off (root mean square), though studies of n-type and p-type layers differ by more than that among themselves. Within one study, the difference between two contacts was 1.00 eV off, which is worse than the 0.42 eV of predicting none. AlGaN₂, BN, most compounds and interface energies are unchecked. That comparison came before the search was made to favour stoichiometric faces, and a rerun of most of its cases was still worse than predicting none. The calculated gaps of GaN and AlN are 3.15 and 5.61 eV, against a measured 3.43 (Liu et al., MRS Proceedings) and 6.02 (Physical Review B 82, 075208, 2010). So these values are this method's, and aren't known to be a real contact's.", "properties": {}}, "notes": ["across this face the ordered alloy is a stack of pure planes, and each face is tried with only three of its four endings, so which parent compound's layer the contact meets, and a surplus of up to a plane, needn't be a preference", "on this polar face the barrier is rough, as the potential's slope in the semiconductor's middle is followed in a straight line to the face", "every interface is clean and at 0 K; the search lets the outer 3 to 4 Å of each crystal mix, which for a reactive metal can take up most or all of the contact, as that may be only 11 Å thick", "the search is short and can miss the lowest arrangement, and the barriers have no image lowering or band bending", "the k-mesh is shifted to leave out the zone's centre, so states at a band's very edge aren't sampled; a negative barrier means that the Fermi level lies in the band, and its size is rough", "VASP supplied the band edges' small steps from the k-mesh to the true extrema, and the spin–orbit shift", "the two mixed elements' chemical potentials differ as the energies of formation of AlN and GaN do, or as nearly as the contact allows", "in choosing the cells, any more or less N than a stoichiometric face has was priced at whichever end of the semiconductor's range of chemical potentials favours it least", "AlGaN₂ is an ordered crystal, which stands for the alloy with equal parts", "the search could add or remove outer atoms, so the element that meets the contact needn't be the one that usually ends this face"], "caution": "Some of these results are doubtful; see the notes after them.", "electron_barrier_eV": 1.72, "hole_barrier_eV": 2.46, "hse06_band_gap_eV": 4.18, "interface_energy_J_per_m2": 0.76, "interface_energy_with_no_reservoir_J_per_m2": 1.26, "values_are": "means over the cells", "cells_without_a_result": 0, "barrier_standard_error_eV": 0.27, "barrier_standard_error_is": "from the 0.27 eV by which such a contact's cells usually scatter", "chemical_potentials_against_the_elements_eV": {"Al": -2.6, "Ga": -0.65, "N": -0.65, "Zr": -0.13, "Ag": -0.13}, "cells": [{"contact_face": "(100)", "contact_strains_percent": [4.4, -4.9], "area_angstrom2": 68.5, "formula": "Ag26Al32Ga32N70Zr29", "electron_barrier_eV": 1.72, "hole_barrier_eV": 2.46, "interface_energy_J_per_m2": 0.76, "rough_electron_barrier_at_the_opposite_face_eV": 1.53, "depth_of_the_deepest_atom_whose_bonding_differs_from_the_bulks_angstrom": 5.0, "k_mesh": [4, 4, 1], "largest_force_eV_per_angstrom": 0.094, "relaxation_settled": true, "thickest_mixed_layer_angstrom": 3.0, "contact_atoms": 55, "contact_atoms_over_3.6_angstrom_from_the_semiconductors": 28, "structure_from_the_learned_potential": {"lattice_angstrom": [[6.291, 0.0, 0.0], [0.0, 10.896, 0.0], [-1.908, -3.558, 37.924]], "species": ["Zr", "Zr", "Zr", "Ag", "Ag", "Ag", "N", "Ag", "Zr", "Ag", "Zr", "Zr", "Zr", "N", "N", "N", "N", "N", "N", "N", "N", "Ga", "Ga", "Ga", "Ga", "Ga", "Ga", "Ga", "Ga", "N", "N", "N", "N", "N", "N", "N", "N", "Al", "Al", "Al", "Al", "Al", "Al", "Al", "Al", "N", "N", "N", "N", "N", "N", "N", "N", "Ga", "Ga", "Ga", "Ga", "Ga", "Ga", "Ga", "Ga", "N", "N", "N", "N", "N", "N", "N", "N", "Al", "Al", "Al", "Al", "Al", "Al", "Al", "Al", "N", "N", "N", "N", "N", "N", "N", "N", "Ga", "Ga", "Ga", "Ga", "Ga", "Ga", "Ga", "Ga", "N", "N", "N", "N", "N", "N", "N", "N", "Al", "Al", "Al", "Al", "Al", "Al", "Al", "Al", "N", "N", "N", "N", "N", "N", "N", "N", "Ga", "Ga", "Ga", "Ga", "Ga", "Ga", "Ga", "Ga", "Al", "Al", "N", "Al", "N", "N", "N", "Al", "Al", "N", "Al", "N", "Al", "N", "N", "Al", "N", "Zr", "Ag", "N", "Ag", "Zr", "N", "N", "Zr", "Zr", "Ag", "Zr", "Zr", "N", "Ag", "Zr", "Ag", "Ag", "Zr", "Zr", "Zr", "Ag", "Ag", "Ag", "Zr", "Zr", "Zr", "Ag", "Ag", "Ag", "Zr", "Zr", "Zr", "Ag", "Ag", "Ag", "Zr", "Zr", "Zr", "Ag", "Ag", "Ag", "Zr", "Zr", "Zr", "Ag", "Ag", "Ag"], "cartesian_positions_angstrom": [[4.556, 9.096, -14.458], [4.559, 5.086, -14.47], [4.638, 1.715, -14.446], [1.622, 1.82, -14.287], [1.677, 8.885, -14.232], [1.6, 5.191, -14.182], [5.021, 7.119, -13.918], [3.206, 10.844, -12.718], [0.222, 10.818, -12.679], [3.12, 3.473, -12.577], [0.198, 7.028, -12.384], [3.438, 6.865, -12.274], [6.253, 3.547, -12.144], [0.027, 5.446, -10.661], [1.516, 2.812, -10.638], [4.7, 8.032, -10.614], [4.811, 2.823, -10.589], [6.28, 10.86, -10.579], [1.531, 8.042, -10.587], [3.171, 5.552, -10.515], [3.113, 10.885, -10.479], [3.154, 1.841, -10.0], [4.68, 9.92, -9.974], [1.576, 9.91, -9.924], [1.624, 4.61, -9.864], [4.708, 4.622, -9.839], [0.016, 1.769, -9.844], [6.252, 7.247, -9.691], [3.088, 7.3, -9.655], [3.152, 1.838, -7.992], [4.722, 9.96, -7.969], [1.559, 9.957, -7.946], [1.579, 4.556, -7.917], [0.008, 1.804, -7.928], [4.727, 4.56, -7.905], [6.281, 7.255, -7.812], [3.138, 7.278, -7.786], [3.144, 0.004, -7.398], [4.713, 2.718, -7.347], [1.59, 2.718, -7.347], [6.285, 10.873, -7.35], [3.148, 5.436, -7.272], [0.008, 5.428, -7.269], [4.714, 8.204, -7.253], [1.56, 8.198, -7.246], [-0.004, -0.0, -5.461], [3.144, 0.004, -5.487], [1.574, 2.723, -5.46], [0.002, 5.441, -5.409], [4.718, 2.721, -5.461], [3.146, 5.442, -5.412], [1.566, 8.18, -5.393], [4.717, 8.181, -5.398], [4.712, 10.008, -4.756], [1.575, 10.009, -4.758], [0.001, 1.815, -4.77], [4.718, 4.526, -4.745], [3.146, 1.811, -4.771], [1.575, 4.526, -4.744], [-0.004, 7.263, -4.735], [3.143, 7.264, -4.739], [4.718, 9.988, -2.798], [1.573, 9.988, -2.798], [0.0, 1.816, -2.798], [4.718, 4.54, -2.798], [3.145, 1.816, -2.798], [1.573, 4.54, -2.798], [0.0, 7.264, -2.798], [3.145, 7.264, -2.798], [0.0, 0.0, -2.226], [3.145, 0.0, -2.226], [1.573, 2.724, -2.226], [0.0, 5.448, -2.226], [4.718, 2.724, -2.226], [3.145, 5.448, -2.226], [1.573, 8.172, -2.226], [4.718, 8.172, -2.226], [0.0, 0.0, -0.334], [3.145, 0.0, -0.334], [1.573, 2.724, -0.334], [0.0, 5.448, -0.334], [4.718, 2.724, -0.334], [3.145, 5.448, -0.334], [1.573, 8.172, -0.334], [4.718, 8.172, -0.334], [4.718, 9.988, 0.334], [1.573, 9.988, 0.334], [0.0, 1.816, 0.334], [4.718, 4.54, 0.334], [3.145, 1.816, 0.334], [1.573, 4.54, 0.334], [0.0, 7.264, 0.334], [3.145, 7.264, 0.334], [4.718, 9.988, 2.3], [1.573, 9.988, 2.3], [0.0, 1.816, 2.3], [4.718, 4.54, 2.3], [3.145, 1.816, 2.3], [1.573, 4.54, 2.3], [0.0, 7.264, 2.3], [3.145, 7.264, 2.3], [0.0, 0.0, 2.872], [3.145, 0.0, 2.872], [1.573, 2.724, 2.872], [0.0, 5.448, 2.872], [4.718, 2.724, 2.872], [3.145, 5.448, 2.872], [1.573, 8.172, 2.872], [4.718, 8.172, 2.872], [-0.009, 0.0, 4.812], [3.119, -0.014, 4.814], [1.585, 2.758, 4.804], [0.073, 5.443, 4.77], [4.709, 2.696, 4.757], [3.203, 5.437, 4.778], [1.486, 8.199, 4.73], [4.684, 8.171, 4.77], [4.698, 9.965, 5.447], [1.549, 9.963, 5.432], [0.009, 1.834, 5.374], [4.783, 4.534, 5.512], [3.133, 1.809, 5.422], [1.655, 4.582, 5.475], [-0.051, 7.252, 5.399], [3.1, 7.262, 5.484], [6.254, 0.107, 7.955], [3.157, 10.932, 8.096], [4.721, 9.994, 7.435], [1.91, 7.817, 7.522], [0.012, 7.156, 7.432], [-0.025, 1.896, 7.36], [3.136, 1.868, 7.445], [1.538, 2.715, 8.078], [4.696, 2.945, 7.624], [1.562, 9.84, 7.583], [6.102, 5.288, 7.767], [1.613, 4.586, 7.712], [4.935, 8.253, 8.22], [4.75, 4.391, 8.848], [3.274, 7.281, 8.806], [3.057, 5.367, 8.881], [5.596, 8.643, 9.982], [1.291, 9.398, 9.959], [0.794, 1.191, 10.359], [3.194, 5.319, 10.888], [1.279, 3.84, 10.811], [4.107, 7.363, 10.888], [2.947, 9.037, 11.149], [4.005, 1.871, 11.08], [4.709, 3.757, 10.9], [4.422, -0.233, 10.981], [0.684, 6.87, 11.413], [2.78, 1.818, 12.768], [2.638, 5.324, 12.995], [3.643, -0.039, 12.987], [5.997, 9.014, 13.133], [2.56, 9.064, 13.184], [6.126, 1.856, 12.956], [5.959, 5.15, 13.14], [4.472, 7.125, 14.75], [4.519, 0.011, 14.88], [4.454, 3.514, 14.854], [1.12, 7.104, 14.818], [1.099, 0.062, 14.903], [1.187, 3.472, 14.824], [2.647, 5.348, 16.541], [2.666, 8.991, 16.56], [2.658, 1.766, 16.636], [5.992, 5.324, 16.536], [6.01, 8.954, 16.533], [6.009, 1.834, 16.687], [4.499, 7.142, 18.285], [4.5, -0.077, 18.305], [4.479, 3.604, 18.371], [1.148, 7.124, 18.308], [1.144, -0.082, 18.319], [1.149, 3.633, 18.379], [2.656, 5.382, 20.142], [2.678, 8.982, 20.03], [2.659, 1.756, 20.07], [5.986, 5.355, 20.165], [5.998, 8.973, 19.97], [5.974, 1.789, 20.056], [4.535, 7.224, 21.81], [4.527, -0.079, 21.757], [4.44, 3.537, 21.989], [1.107, 7.298, 21.801], [1.106, -0.122, 21.675], [1.069, 3.499, 21.842]]}, "structure_relaxed_in_r2scan": {"lattice_angstrom": [[6.291, 0.0, 0.0], [0.0, 10.896, 0.0], [-1.951, -3.539, 37.931]], "species": ["Zr", "Zr", "Zr", "Ag", "Ag", "Ag", "N", "Ag", "Zr", "Ag", "Zr", "Zr", "Zr", "N", "N", "N", "N", "N", "N", "N", "N", "Ga", "Ga", "Ga", "Ga", "Ga", "Ga", "Ga", "Ga", "N", "N", "N", "N", "N", "N", "N", "N", "Al", "Al", "Al", "Al", "Al", "Al", "Al", "Al", "N", "N", "N", "N", "N", "N", "N", "N", "Ga", "Ga", "Ga", "Ga", "Ga", "Ga", "Ga", "Ga", "N", "N", "N", "N", "N", "N", "N", "N", "Al", "Al", "Al", "Al", "Al", "Al", "Al", "Al", "N", "N", "N", "N", "N", "N", "N", "N", "Ga", "Ga", "Ga", "Ga", "Ga", "Ga", "Ga", "Ga", "N", "N", "N", "N", "N", "N", "N", "N", "Al", "Al", "Al", "Al", "Al", "Al", "Al", "Al", "N", "N", "N", "N", "N", "N", "N", "N", "Ga", "Ga", "Ga", "Ga", "Ga", "Ga", "Ga", "Ga", "Al", "Al", "N", "Al", "N", "N", "N", "Al", "Al", "N", "Al", "N", "Al", "N", "N", "Al", "N", "Zr", "Ag", "N", "Ag", "Zr", "N", "N", "Zr", "Zr", "Ag", "Zr", "Zr", "N", "Ag", "Zr", "Ag", "Ag", "Zr", "Zr", "Zr", "Ag", "Ag", "Ag", "Zr", "Zr", "Zr", "Ag", "Ag", "Ag", "Zr", "Zr", "Zr", "Ag", "Ag", "Ag", "Zr", "Zr", "Zr", "Ag", "Ag", "Ag", "Zr", "Zr", "Zr", "Ag", "Ag", "Ag"], "cartesian_positions_angstrom": [[4.601, 9.104, -14.444], [4.596, 5.061, -14.517], [4.654, 1.679, -14.489], [1.645, 1.805, -14.37], [1.67, 8.899, -14.181], [1.617, 5.169, -14.257], [5.089, 7.119, -13.91], [3.232, 10.874, -12.692], [0.24, 10.938, -12.664], [3.109, 3.444, -12.648], [0.243, 6.88, -12.382], [3.488, 6.758, -12.288], [6.205, 3.462, -12.234], [0.042, 5.469, -10.591], [1.518, 2.801, -10.61], [4.699, 8.043, -10.572], [4.801, 2.816, -10.563], [6.276, 10.865, -10.566], [1.533, 8.046, -10.546], [3.176, 5.542, -10.484], [3.11, 10.888, -10.456], [3.152, 1.849, -10.01], [4.681, 9.92, -9.98], [1.571, 9.905, -9.931], [1.62, 4.594, -9.867], [4.726, 4.608, -9.851], [0.012, 1.783, -9.847], [6.261, 7.263, -9.695], [3.1, 7.312, -9.671], [3.151, 1.838, -7.972], [4.72, 9.962, -7.945], [1.556, 9.961, -7.924], [1.582, 4.552, -7.889], [0.007, 1.804, -7.906], [4.73, 4.558, -7.884], [6.279, 7.257, -7.798], [3.137, 7.276, -7.779], [3.143, 0.006, -7.408], [4.713, 2.721, -7.355], [1.59, 2.72, -7.351], [6.283, 10.874, -7.352], [3.151, 5.438, -7.282], [0.009, 5.429, -7.278], [4.712, 8.2, -7.264], [1.56, 8.195, -7.258], [-0.004, -0.001, -5.445], [3.144, 0.004, -5.475], [1.575, 2.721, -5.446], [0.004, 5.442, -5.399], [4.719, 2.722, -5.448], [3.149, 5.444, -5.401], [1.568, 8.18, -5.386], [4.717, 8.182, -5.39], [4.711, 10.006, -4.763], [1.575, 10.007, -4.765], [0.001, 1.814, -4.776], [4.72, 4.528, -4.753], [3.147, 1.811, -4.777], [1.577, 4.527, -4.752], [-0.003, 7.264, -4.744], [3.144, 7.264, -4.747], [4.718, 9.988, -2.798], [1.573, 9.988, -2.798], [0.0, 1.816, -2.798], [4.718, 4.54, -2.798], [3.145, 1.816, -2.798], [1.573, 4.54, -2.798], [0.0, 7.264, -2.798], [3.145, 7.264, -2.798], [0.0, 0.0, -2.226], [3.145, 0.0, -2.226], [1.573, 2.724, -2.226], [0.0, 5.448, -2.226], [4.718, 2.724, -2.226], [3.145, 5.448, -2.226], [1.573, 8.172, -2.226], [4.718, 8.172, -2.226], [0.0, 0.0, -0.334], [3.145, 0.0, -0.334], [1.573, 2.724, -0.334], [0.0, 5.448, -0.334], [4.718, 2.724, -0.334], [3.145, 5.448, -0.334], [1.573, 8.172, -0.334], [4.718, 8.172, -0.334], [4.718, 9.988, 0.334], [1.573, 9.988, 0.334], [0.0, 1.816, 0.334], [4.718, 4.54, 0.334], [3.145, 1.816, 0.334], [1.573, 4.54, 0.334], [0.0, 7.264, 0.334], [3.145, 7.264, 0.334], [4.718, 9.988, 2.3], [1.573, 9.988, 2.3], [0.0, 1.816, 2.3], [4.718, 4.54, 2.3], [3.145, 1.816, 2.3], [1.573, 4.54, 2.3], [0.0, 7.264, 2.3], [3.145, 7.264, 2.3], [0.0, 0.0, 2.872], [3.145, 0.0, 2.872], [1.573, 2.724, 2.872], [0.0, 5.448, 2.872], [4.718, 2.724, 2.872], [3.145, 5.448, 2.872], [1.573, 8.172, 2.872], [4.718, 8.172, 2.872], [-0.006, 0.002, 4.802], [3.119, -0.008, 4.804], [1.582, 2.765, 4.792], [0.077, 5.446, 4.753], [4.705, 2.684, 4.735], [3.208, 5.436, 4.764], [1.49, 8.203, 4.716], [4.691, 8.172, 4.762], [4.698, 9.968, 5.454], [1.552, 9.96, 5.439], [0.008, 1.841, 5.391], [4.792, 4.528, 5.51], [3.125, 1.819, 5.432], [1.658, 4.59, 5.508], [-0.042, 7.249, 5.401], [3.108, 7.257, 5.49], [6.251, 0.105, 7.982], [3.153, 10.944, 8.099], [4.714, 10.008, 7.432], [1.916, 7.822, 7.521], [0.018, 7.166, 7.432], [-0.031, 1.896, 7.362], [3.131, 1.878, 7.449], [1.53, 2.73, 8.132], [4.695, 2.95, 7.626], [1.572, 9.842, 7.575], [6.109, 5.307, 7.799], [1.601, 4.6, 7.683], [4.924, 8.264, 8.206], [4.726, 4.422, 8.811], [3.242, 7.306, 8.823], [3.041, 5.379, 8.876], [5.605, 8.648, 9.952], [1.29, 9.407, 9.953], [0.85, 1.21, 10.346], [3.173, 5.331, 10.866], [1.23, 3.873, 10.841], [4.117, 7.385, 10.864], [2.959, 9.064, 11.131], [4.026, 1.886, 11.094], [4.693, 3.793, 10.883], [4.426, -0.215, 11.0], [0.682, 6.873, 11.34], [2.785, 1.87, 12.761], [2.631, 5.364, 12.957], [3.58, 0.002, 12.994], [5.996, 9.027, 13.096], [2.55, 9.073, 13.154], [6.122, 1.867, 12.947], [5.942, 5.163, 13.089], [4.475, 7.169, 14.714], [4.53, -0.008, 14.837], [4.456, 3.557, 14.838], [1.145, 7.13, 14.804], [1.114, 0.089, 14.89], [1.216, 3.492, 14.791], [2.652, 5.372, 16.517], [2.667, 9.016, 16.554], [2.665, 1.776, 16.636], [5.971, 5.357, 16.497], [5.988, 8.974, 16.545], [5.978, 1.824, 16.641], [4.487, 7.155, 18.28], [4.508, -0.056, 18.326], [4.492, 3.624, 18.326], [1.172, 7.129, 18.296], [1.177, -0.049, 18.329], [1.174, 3.632, 18.33], [2.671, 5.383, 20.116], [2.673, 8.985, 20.018], [2.679, 1.805, 20.06], [5.962, 5.346, 20.136], [5.972, 8.971, 19.961], [5.955, 1.836, 20.082], [4.533, 7.223, 21.799], [4.52, -0.094, 21.725], [4.427, 3.571, 22.009], [1.129, 7.26, 21.751], [1.128, -0.11, 21.608], [1.086, 3.55, 21.857]]}}], "notes_on_the_results": {"notes": ["in cell 1 one or more of the contact's atoms have at least four N neighbours, as in their nitride, which the mixed layer's thickness can miss; the barrier is that of this reacted interface", "in cell 1 the two interfaces together hold much more N than the semiconductor's formula gives, as the search could add and remove atoms; a real contact with less N to draw on could have another barrier", "in its cell the two crystals have mixed, so the interface isn't abrupt: the barrier there is that of the mixed layer found, and not of the contact's own crystal and face, and the interface energy includes the heat of that reaction, as far as this thin cell and short search let it go", "the search could add or remove atoms at the chemical potentials given, as if from a reservoir, and the interface energy includes what that gained; had the two crystals been their only source, with pure elements left over or the alloy's proportions shifted, the same cells would give 1.26 J/m², or less if those elements reacted in turn"]}, "run_times": ["structure search with the learned potential PET-MAD (189 atoms): 959 s on 16 vCPUs (AMD EPYC).", "r²SCAN relaxation in our DFT code (189 atoms): 853 s on 16 vCPUs (Intel Xeon).", "r²SCAN single point in our DFT code (189 atoms): 1,292 s on 16 vCPUs (AMD EPYC)."]}